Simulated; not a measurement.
{"formula": "BaFeF4", "space_group": "Cmc2_1", "property": "surface energy and band edges", "of": {"face": "(1 0 0)", "termination": "BaFeF4, with BaFeF4 at 2.15 Å beneath it as cut"}, "method": {"name": "r²SCAN+U (U = 2.5 eV on Fe) on a slab", "program": "dft", "known_error": "We haven't tested such a face's values against measurement."}, "notes": ["The slab was started in the crystal's magnetic order, and no other was tried at the face.", "The surface stress is rough: in our test on one face of a metal, it went from 0.8 to 1.9 N/m with the mesh and the thickness.", "The moments are sizes, for each element's outermost atoms, however deep those lie. Each is within a sphere whose radius is about 0.4 of its atom's shortest bond, so a change in that bond at the face changes the value by that alone.", "The cut breaks 14.1 Ba–F (2.64 to 2.86 Å) and 4.7 Fe–F (2.15 Å) bonds per nm², for the two new faces together.", "In the slab, the orbitals that have a U started from the crystal's own filling. The free atoms were slightly shaken. The outer ions' other fillings weren't searched, and one may lie lower.", "The remaining notes are on the crystal's structure and ground state.", "In our tests on five chlorides and bromides, the gap in r²SCAN with a U was up to 1.5 eV too narrow. We have tested no fluoride, whose gap may be several eV too narrow.", "r²SCAN+U can choose the wrong magnetic order, or give one to a crystal that really has none."], "caution": "Some of these results are doubtful; see the notes after them.", "structure": {"cell": {"a": 4.292, "b": 14.912, "c": 5.719}, "sites": [["Ba", "4a", 0, 0.151, 0], ["Fe", "4a", 0, 0.4124, 0.0349], ["F", "4a", 0, 0.0829, 0.5388], ["F", "4a", 0, 0.3021, 0.2385], ["F", "4a", 0, 0.3248, 0.7626], ["F", "4a", 0, 0.4677, 0.3866]], "relaxed_in": "r²SCAN+U (U = 2.5 eV on Fe)", "starting_structure": "a measured one from the Crystallography Open Database", "slab": {"atoms": 120, "thickness_A": 10.7, "surface_cell": {"a": 5.72, "b": 29.82, "gamma": 90.0}}}, "values": {"surface_energy_J_per_m2": 0.57, "ionisation_energy_eV": null, "electron_affinity_eV": null, "highest_filled_level_of_the_slab_below_the_vacuum_eV": 3.8, "tensile_surface_stress_averaged_over_directions_N_per_m": 0.6, "outer_atoms_move_out_from_slab_middle_A": {"F": {"least": -0.47, "greatest": 0.25}, "Fe": {"least": -0.19, "greatest": -0.05}, "Ba": {"least": -0.41, "greatest": 0.17}}, "moment_within_spheres_of_topmost_atoms_μB": {"Fe": 3.37}, "their_moment_within_spheres_in_the_crystal_μB": {"Fe": 3.42}}, "ground_state": {"method": "r²SCAN+U", "program": "dft", "energy_above_hull_meV_per_atom": 0, "magnetic_order": "antiferromagnetic"}, "notes_on_the_results": {"notes": ["A thicker slab gave no result, so no band edges are given, and its other values are from one thin slab alone. A run needed more time or memory than it was given.", "The slab is bare and stoichiometric. A learned potential (PET-OMat) chose its cut and starting positions, from which r²SCAN+U relaxed it. A reconstruction may have been missed.", "Another cut of this face gives 0.6 J/m²."]}, "run_times": {"this_property": ["The learned potential PET-OMat, first guess at the structure, which DFT may not use (24 atoms): 10 s on 4 vCPUs (AMD EPYC).", "The learned potential PET-OMat, screening and relaxations of candidate slabs, 6 runs: from 10 s (at most 96 atoms) to 5.4 min (at most 96 atoms, 11 faces) on 16 vCPUs, summing to 13 min.", "r²SCAN+U relaxation in a fixed cell, 9 runs (spin-polarised): from 42 s (24 atoms, 36 k-points, 5 steps) to 10 min (120 atoms, 3 k-points, cell with vacuum, 9 steps) on 16 vCPUs (AMD EPYC), summing to 35 min.", "r²SCAN+U relaxation in a fixed cell (192 atoms, 3 k-points, spin-polarised, cell with vacuum, 6 steps): 7.4 min on 32 vCPUs (AMD EPYC).", "r²SCAN+U single point, 16 runs (spin-polarised): from 19 s (24 atoms, 36 k-points) to 11 min (120 atoms, 9 k-points, cell with vacuum) on 16 vCPUs (AMD EPYC), summing to 38 min.", "r²SCAN+U single point (120 atoms, 42 k-points, spin-polarised, cell with vacuum): 30 min on 32 vCPUs (Intel Xeon).", "r²SCAN+U single point with band energies, 3 runs (spin-polarised, cell with vacuum): from 4.5 min (72 atoms, 12 k-points, bands at 29 k-points) to 21 min (192 atoms, 4 k-points, bands at 14 k-points) on 16 vCPUs (AMD EPYC), summing to 31 min.", "r²SCAN+U single point with band energies, 2 runs (24 atoms, bands at 1 k-point, spin-polarised): 36 s (18 k-points) and 49 s (24 k-points) on 4 vCPUs (AMD EPYC).", "HSE06 single point with band energies (24 atoms, 18 k-points, bands at 1 k-point, spin-polarised): 2.8 min on 16 vCPUs (AMD EPYC).", "HSE06 single point, 2 runs (48 atoms, 6 k-points, spin-polarised, cell with vacuum): 68 to 93 min each on 16 vCPUs (AMD EPYC).", "r²SCAN+U relaxation in a fixed cell, with its SCF unconverged, 2 runs (192 atoms, 3 k-points, spin-polarised, cell with vacuum): 98 min to 2.1 h each on 32 vCPUs (AMD EPYC).", "r²SCAN+U relaxation in a fixed cell, out of memory (192 atoms, 3 k-points, spin-polarised, cell with vacuum): 25 s on 32 vCPUs (AMD EPYC).", "HSE06 single point, with its SCF unconverged, 2 runs (120 atoms, 3 k-points, spin-polarised, cell with vacuum): 62 min to 2.4 h each on 32 vCPUs (Intel Xeon).", "Together these used 323 vCPU-hours.", "These runs were for 5 cuts of its faces together."]}}